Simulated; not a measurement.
{"formula": "TiTa4", "space_group": "R-3m", "property": "magnetic moments under pressure", "method": {"name": "r²SCAN, from cells of slightly less and more volume with the shape and atoms relaxed, at 0 K", "program": "dft", "known_error": "In our tests of r²SCAN on three strongly magnetic metals, the net moment's fall with pressure was within 12% of the measured one in two of them, but three times too small in YFe₂, and in 29 crystals whose d ln m/d ln V was 1 or more, another meta-GGA found no magnetic order in half, and typically differed by a factor of two in the rest."}, "notes": ["The values leave out spin–orbit coupling."], "caution": "The crystal's structure or ground state is in some doubt; see the notes after the results.", "values": {"log_moment_slope_with_log_volume": 9.93, "hydrostatic_bulk_modulus_GPa": 179}, "structure": {"cell": {"a": 4.659, "c": 14.246}, "sites": [["Ti", "3a", 0, 0, 0], ["Ta", "6c", 0, 0, 0.2015], ["Ta", "6c", 0, 0, 0.3993]], "relaxed_in": "r²SCAN", "starting_structure": "a calculated one from the Alexandria database"}, "ground_state": {"method": "r²SCAN", "program": "dft", "energy_above_hull_meV_per_atom": 53, "magnetic_order": "ferromagnetic", "kind_of_order_is_decided_in_this_method": false}, "notes_on_the_results": {"notes": ["With 2% less and more volume (steps of 0.02 in ln V), and the shape and atoms relaxed, in the same magnetic order, the pressure changes by +3.70 and −3.45 GPa, which is a bulk modulus of 179 GPa. Each 1% of volume changes a by 0.32% and c by 0.36%.", "The integral of the spin density's size, which is 0.16 μB per atom, changes by −20.01% when squeezed and by +19.72% when stretched, so d ln m/d ln V is 9.93. The net moment changes by −0.076 and +0.055 μB per formula unit.", "The remaining notes are on the crystal's structure and ground state.", "The magnetic order is undecided, since the lowest states are too close to rank with confidence. DFT often gives a metal weak moments that the real one lacks, so this one's may not be real."]}, "run_times": {"this_property": ["r²SCAN relaxation in a fixed cell, 7 runs (5 atoms, 11×11×11 k-mesh, spin-polarised): from 7 s (1 step) to 32 s (4 steps) on 16 vCPUs, summing to 2.0 min."]}}